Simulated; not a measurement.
{"formula": "Ag5GaTe6", "space_group": "C2/m", "property": "band gap", "method": {"name": "HSE06, without phonons or spin–orbit coupling, but for the values that name the coupling", "program": "dft", "known_error": "In our tests HSE06 closed several narrow gaps, of up to 0.3 eV, and an optical one of 0.75 eV. A zero can also be false where the real crystal has a lower symmetry."}, "notes": ["The calculation keeps the crystal's symmetry, so it could miss a gap that needs orbitals or charges to order, or atoms to pair."], "values": {"band_gap_eV": 0.0, "band_gap_with_spin_orbit_eV": 0.0}, "structure": {"cell": {"a": 7.177, "b": 12.263, "c": 7.117, "beta": 110.32}, "sites": [["Ag", "2a", 0, 0, 0], ["Ag", "4g", 0, 0.3393, 0], ["Ag", "4h", 0, 0.1716, 0.5], ["Ga", "2d", 0, 0.5, 0.5], ["Te", "4i", 0.2335, 0, 0.7283], ["Te", "8j", 0.2271, 0.3372, 0.7547]], "relaxed_in": "r²SCAN+rVV10", "starting_structure": "a calculated one from the Alexandria database"}, "ground_state": {"method": "r²SCAN+rVV10", "program": "dft", "energy_above_hull_meV_per_atom": 67, "band_gap_eV": 0.0, "band_gap_with_spin_orbit_eV": 0.0, "magnetic_order": "none"}, "notes_on_the_results": {"notes": ["When HSE06 is made self-consistent with spin–orbit coupling, there is still no gap."]}, "run_times": {"this_property": ["HSE06 single point with band energies (12 atoms, 63 k-points, bands at 15 k-points): 75 s on 16 vCPUs (Intel Xeon).", "HSE06 single point (12 atoms, 63 k-points): 35 s on 16 vCPUs (Intel Xeon).", "r²SCAN+SOC single point with band energies (12 atoms, 96 k-points, with a search for the band edges over many further k-points): 70 s on 16 vCPUs (Intel Xeon).", "HSE06+SOC single point with band energies (12 atoms, 63 k-points, bands at 4 k-points): 8.5 min on 32 vCPUs (Intel Xeon).", "r²SCAN single point (12 atoms, 32 k-points): 16 s on 4 vCPUs (Intel Xeon).", "r²SCAN single point (12 atoms, 288 k-points): 24 s on 16 vCPUs (Intel Xeon).", "r²SCAN single point with band energies (12 atoms, 180 k-points, bands at 230 k-points): 44 s on 16 vCPUs (Intel Xeon).", "Together these used 5.6 vCPU-hours."]}}